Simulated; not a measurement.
{"film": "amorphous In–Ga oxide (In:Ga = 1:5)", "defect": "one H in an oxygen vacancy", "method": "Plane-wave PAW DFT in VASP 6.6.1, with the potentials In_d, Ga_d_GW, Zn, O and H, at 450 eV, in a periodic amorphous cell of about 72 metal atoms, made self-consistent at the one k-point (¼, ¼, ¼). Each run begins with a rough one in PBEsol, which in a charged cell gives a BRMIX warning, as it starts from neutral atoms. Every run is a single point at a structure that r²SCAN relaxed in our DFT code, in a cell that a learned potential had quenched. A defect's structure is a minimum from a search about one site. It needn't be the lowest there, nor its charge the stable one. The cell has one defect for about 100 O, and a uniform background cancels any charge. Its O are matched to the perfect film's by the least movement, which also names any vacant site, and a distance from the defect is from the nearest of that site and its H. r²SCAN and LAK are meta-GGAs, and HSE06 is a screened hybrid. A quadrupole coupling, as NMR sees it, is C_Q = eQV_zz/h, where V_zz is the largest principal value in size of the electric field gradient at the nucleus, with the atoms at rest and no spin. η is that tensor's asymmetry, from 0 to 1, and near 1 the sign of C_Q means little. Q is 2.85783 for ²H, −25.58 for ¹⁷O, 772 for ¹¹⁵In, 107 for ⁷¹Ga and 122 for ⁶⁷Zn, in mb (Pyykkö, Mol. Phys. 116, 1328, 2018), the last good to 8%. The cores are frozen, so their polarisation is left out. The atoms described are any H, any hydroxyl's O, the nearest metal to any H on metal and, where electrons are trapped, the nearby metal or pair of metals whose spheres gain most s electrons in r²SCAN. Beside an H, those must also match the metals that hold the electrons in our DFT code. If that leaves no O or no metal, the most changed one is added, which is that within 4 Å whose 1s level the defect moves most, up or down. In, Ga and Zn count as bonded to O within 2.65, 2.35 and 2.5 Å, and to H within 2.45, 2.2 and 2.25, and H to O within 1.3.", "film's_making": "The film is modelled by 8 cubic, periodic and stoichiometric cells of 180 atoms, with no surface and no hydrogen of their own. A learned potential cooled each from a melt, at 10 K/ps from 1,900 to 700 K, at no pressure. r²SCAN relaxed the cells to zero pressure, though a cube keeps a shear stress of about 1 GPa, and aged them: it put a vacancy (neutral, and +2) or a proton at each O, or a hydride beside each metal atom, relaxed, undid that and relaxed again, and kept any form that was over 0.04 eV lower with no O–O or metal–metal bond. A wider search can still find lower ones. A sputtered or ALD film isn't made so, and its structure may differ.", "known_errors": "Against PySCF's r²SCAN with all electrons in 11 small molecules, the gradients at In, Ga and Zn were on average 10 to 12% too small with the usual potentials, and 2 to 4% with semicore ones, which free the next s and p shells. With either they were about 4% too small at O, and 3% too large at H. In four cells of amorphous InGaZnO₄, semicore potentials raised In's by 10%, Ga's by 9% and Zn's by 4%. No value here is corrected for that. In five defects' cells with the usual potentials, a cutoff of 600 eV or four k-points moved an element's in r²SCAN by under 1% on average. No larger cell was tried, and no second code has repeated a film.", "lab_check": "Against seven measured couplings of Zn, Ga and O in crystalline oxides and hydroxides, r²SCAN's median miss was 20%, which misses our bar of 15%, LAK's 20% and HSE06's 18%. r²SCAN's were 20 to 26% too small at three Ga, 43% at the one Zn, and up to 17% too large at three O. With semicore potentials, which we tried afterwards, its median miss was 18%. We found none at In or H, or in a film.", "series": "Quadrupole couplings: single H atoms in oxygen vacancies in amorphous In–Ga oxide (In:Ga = 1:5)", "cell": {"name": "cell 2, site 98", "atoms_with_no_defect": "In12 Ga60 O108", "side_Å": 12.98, "film's_density_g/cm³": 5.5}, "charge": "+1", "hydrogen_is": "H on metal", "metals_about_the_vacant_site_in_the_perfect_film": "Ga3", "atoms_within_4_Å_of_the_defect_or_described_below,_by_their_numbers_in_this_cell,_xyz_in_Å": "the vacant site: 0.11 -1.48 0.56; H 179: 0.00 0.00 0.00; Ga 62: 1.31 0.13 0.77; O 77: 2.13 -1.41 1.14; Ga 66: -0.44 -2.55 -1.30; O 161: -1.04 -0.90 -1.75; O 79: 0.20 -3.68 0.02; Ga 41: -1.50 0.78 1.63; O 178: -2.11 -1.02 1.20; O 95: -1.30 2.05 0.26; O 133: 0.41 0.98 2.34; Ga 38: -1.52 -2.25 2.51; O 119: 1.72 -0.24 -2.03; Ga 44: 0.14 0.03 -2.92; O 104: 2.70 1.30 0.23; O 81: -0.12 -1.77 3.63; Ga 67: 2.04 -3.97 -0.50; O 72: 1.06 -2.99 -2.32; O 83: -0.70 1.66 -2.97; O 82: -1.26 -4.06 2.43; Ga 54: -2.74 -0.44 -2.31; Ga 42: 3.08 1.22 -1.62; Ga 36: 3.58 -1.46 2.18; O 120: -3.07 -3.62 0.16; Ga 17: -3.75 -1.75 0.35; Ga 37: -0.61 3.80 0.54; Ga 23: -3.04 2.43 -0.49; O 110: -3.41 1.14 -1.69; Ga 21: 2.80 -1.72 -2.38; In 2: -1.19 -5.26 0.70", "about_this_form": ["The film doesn't go back once this defect is undone, so its changes include a lasting rearrangement."], "nuclei": [{"nucleus": "²H of atom 179", "is": "an H on metal", "neighbours_(and_how_many_O_each_metal_has)": "Ga at 1.53 Å (3 O); nearest O at 2.23 and 2.44 Å", "C_Q_MHz": {"r²SCAN": 0.077, "LAK": 0.081, "HSE06": 0.077}, "η": {"r²SCAN": 0.17, "LAK": 0.18, "HSE06": 0.17}}, {"nucleus": "¹⁷O of atom 133", "is": "the most changed O within 4 Å", "neighbours_(and_how_many_O_each_metal_has)": "Ga at 2.00 Å (3 O), Ga at 2.04 Å (5 O), Ga at 2.05 Å (4 O), In at 2.21 Å (5 O)", "from_the_defect_Å": 2.58, "in_the_perfect_film": "Ga at 1.85 Å (4 O), Ga at 1.91 Å (5 O), In at 2.11 Å (5 O)", "moved_from_there_Å": 0.66, "in_the_perfect_film_in_r²SCAN": {"C_Q_MHz": 4.98, "η": 0.38}, "C_Q_MHz": {"r²SCAN": -1.78, "LAK": -1.72, "HSE06": -1.82}, "η": {"r²SCAN": 0.53, "LAK": 0.52, "HSE06": 0.56}}, {"nucleus": "⁷¹Ga of atom 62", "is": "the nearest metal to an H on metal", "neighbours": "O at 1.79, 1.88 and 2.00 Å; H at 1.53 Å; nearest metal Ga at 3.01 Å", "from_the_defect_Å": 1.53, "in_the_perfect_film": "O at 1.91, 1.91, 1.95, 1.96 and 2.02 Å; nearest metal Ga at 2.78 Å", "moved_from_there_Å": 0.33, "in_the_perfect_film_in_r²SCAN": {"C_Q_MHz": 14.9, "η": 0.35}, "C_Q_MHz": {"r²SCAN": -36.4, "LAK": -36.3, "HSE06": -37.3}, "η": {"r²SCAN": 0.75, "LAK": 0.76, "HSE06": 0.77}}], "other_atoms_within_4_Å": {"columns": "the atom (and its neighbours), its distance from the defect in Å, C_Q in MHz in the perfect film in r²SCAN, the same here in r²SCAN, LAK and HSE06, and η here in r²SCAN", "rows": ["O 77 (Ga2, was Ga3) 2.11 -3.83 4.48 4.15 4.70 0.97", "Ga 66 (4 O, was 5 O) 2.22 22.3 -25.1 -25.2 -26.2 0.13", "O 161 (Ga3) 2.23 5.65 5.73 5.46 5.88 0.66", "O 79 (InGa2) 2.27 5.74 6.04 5.76 6.18 0.53", "Ga 41 (4 O) 2.35 11.8 20.0 20.4 20.5 0.50", "O 178 (Ga3) 2.35 7.40 7.08 6.76 7.26 0.23", "O 95 (Ga3) 2.44 6.21 5.37 5.12 5.47 0.55", "Ga 38 (4 O) 2.65 18.4 -14.2 -14.3 -14.8 0.91", "O 119 (Ga3) 2.67 3.70 4.92 4.65 5.08 0.58", "Ga 44 (4 O) 2.92 9.1 15.0 15.2 15.7 0.72", "O 104 (Ga3) 3.00 4.26 5.48 5.12 5.69 0.14", "O 81 (InGa2) 3.09 4.31 3.90 3.65 4.02 0.89", "Ga 67 (5 O, was 4 O) 3.32 20.9 13.4 13.5 13.9 0.85", "O 72 (Ga4, was Ga3) 3.39 3.68 2.96 2.87 3.03 0.90", "O 83 (Ga3) 3.47 5.12 5.20 4.89 5.37 0.48", "O 82 (InGa2) 3.47 5.45 5.84 5.40 6.07 0.70", "Ga 54 (4 O) 3.61 21.5 19.0 18.8 19.4 0.66", "Ga 42 (5 O) 3.69 9.0 -9.2 -9.2 -9.4 0.60", "Ga 36 (4 O) 3.83 -13.0 -19.1 -19.0 -19.9 0.20", "O 120 (In2Ga2, was InGa2) 3.86 3.01 1.93 -1.79 2.07 0.96", "Ga 17 (5 O) 3.88 15.7 17.6 17.7 17.9 0.16", "Ga 37 (4 O) 3.89 12.6 19.0 19.0 19.5 0.86", "Ga 23 (4 O) 3.92 -14.8 18.8 19.1 19.5 0.50", "O 110 (InGa2) 3.97 6.35 5.72 5.40 5.91 0.73", "Ga 21 (5 O) 3.99 -17.6 26.5 26.9 27.3 0.73", "In 2 (6 O, was 5 O) 4.00 237 212 211 221 0.85"]}, "run_times": ["r²SCAN ground state, with core levels and field gradients, in VASP, 2 runs (180 atoms): 622 to 942 s each on 16 vCPUs (AMD EPYC, Intel Xeon).", "LAK ground state, with core levels and field gradients, in VASP (180 atoms): 1,044 s on 16 vCPUs (AMD EPYC).", "HSE06 ground state, with core levels and field gradients, in VASP (180 atoms): 3,854 s on 16 vCPUs (AMD EPYC)."]}